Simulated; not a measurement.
{"material": "amorphous SrTiO₃ on GaN", "family": "amorphous insulators on GaN and silicon carbide", "design": {"channel": "GaN", "host": "Ti", "guest": "Sr", "share": 0.5, "nitrogen": 0}, "what": "one cell of amorphous SrTiO₃", "formula": "Sr21Ti21O63", "method": "Quenched from the melt with the learned potential PET-MAD, which also gave the vibrations, and relaxed with its cell in r²SCAN (our DFT code). The gap with vibrations is from one snapshot, so its difference from the gap at rest is noisy. A gap is at Γ. It passes over one filled level for every 20 anions, and up to as many empty ones that are spread over fewer than ten atoms. The optical permittivity is from r²SCAN in VASP.", "check_against_measurements": {"summary": "Barriers for holes were compared with 18 photoemission values from three groups, mostly of simple oxides on GaN. A change of insulator within one group's values was 0.63 eV off, against 1.03 eV for predicting no change, but among the metal oxides alone it was hardly better than predicting no change. Barriers for electrons failed the same check (1.6 eV off, no better than no change), and oxynitrides, the interface's own dipole and the other properties are unchecked.", "properties": {"barrier for holes": {"bar": "missed, with an error in a change of 0.63 eV, where 0.5 was allowed and predicting no change gives 1.03", "least_change_taken_as_resolved": "0.65 eV"}}, "failed": {"barrier for electrons": "an error in a change of 1.63 eV, against a bar of 0.50 and 1.60 for predicting no change"}}, "known_limit": "Against 12 measured cases on GaN and SiC, ten of this method's conduction edges were within about 0.8 eV, as often high as low. MgO's was about 3 eV too low, and that of an oxide of Al and Ti 1.5 eV too high. So a change in the barrier for electrons between insulators was no better than predicting none.", "caveats": ["By our own rule, a cell is partly crystallised if its cations' strongest Bragg peak is over half a perfect crystal's. Glassy ones have 0.15 to 0.4 of it, and some lie between.", "The hybrid's gaps of these glasses can miss those of real films by about 2 eV either way. Silica's is 9.9 eV against a measured 8.9 (Afanas'ev and Stesmans, 2000), and MgO's barriers on GaN are 2.3 eV for holes and 0.1 for electrons, against a measured 1.2 and 2.8 (Supardan and colleagues, 2019)."], "quench_ps": 13.8, "partly_crystallised": false, "density_g_cm3": 3.766, "optical_permittivity_zz": 3.413, "gap_ev": {"r2scan": 3.675, "hse06": 4.899, "dielectric_dependent_pbe0": 6.089, "dielectric_dependent_pbe0_with_vibrations": 5.551}, "cations": {"Sr": {"anions_around": 6.524, "median_bond_angstrom": 2.565}, "Ti": {"anions_around": 4.905, "median_bond_angstrom": 1.894}}, "largest_force_left_ev_angstrom": 0.044, "structure_from_learned_potential": {"lattice_angstrom": [[11.908, 0.0, 0.0], [0.0, 11.908, 0.0], [0.0, 0.0, 11.908]], "sites_fractional": [["O", 0.8799, 0.1399, 0.0166], ["Sr", 0.1645, 0.0893, 0.7087], ["Sr", 0.2434, 0.9653, 0.0067], ["Ti", 0.3163, 0.8785, 0.5246], ["Sr", 0.9394, 0.0859, 0.2079], ["O", 0.9772, 0.7712, 0.717], ["O", 0.2482, 0.2858, 0.7689], ["Sr", 0.8227, 0.1805, 0.6969], ["O", 0.6932, 0.0488, 0.8], ["O", 0.0226, 0.3251, 0.0232], ["Sr", 0.1238, 0.5134, 0.0035], ["O", 0.7808, 0.3863, 0.6686], ["O", 0.8006, 0.8442, 0.9054], ["Sr", 0.5526, 0.3969, 0.6694], ["O", 0.4573, 0.3051, 0.9681], ["O", 0.4345, 0.8448, 0.1544], ["O", 0.2604, 0.0142, 0.5383], ["O", 0.832, 0.6912, 0.116], ["O", 0.2929, 0.451, 0.3233], ["Sr", 0.0967, 0.704, 0.5412], ["O", 0.9838, 0.921, 0.302], ["O", 0.7378, 0.1143, 0.2721], ["Sr", 0.4556, 0.2983, 0.3579], ["O", 0.0144, 0.55, 0.1896], ["O", 0.2273, 0.8099, 0.4215], ["O", 0.2589, 0.7988, 0.6492], ["O", 0.6171, 0.0181, 0.0144], ["Ti", 0.6736, 0.1591, 0.4583], ["O", 0.2686, 0.7923, 0.9025], ["O", 0.4492, 0.401, 0.1752], ["O", 0.5459, 0.8682, 0.8382], ["Ti", 0.7974, 0.4439, 0.804], ["Ti", 0.837, 0.6826, 0.6021], ["Ti", 0.5505, 0.9457, 0.4443], ["O", 0.4922, 0.2333, 0.7653], ["O", 0.9363, 0.0071, 0.7793], ["O", 0.3416, 0.0703, 0.8062], ["O", 0.5341, 0.0994, 0.3971], ["Ti", 0.9864, 0.6128, 0.7984], ["O", 0.4145, 0.1768, 0.1936], ["Sr", 0.5121, 0.0463, 0.6926], ["Ti", 0.3338, 0.5403, 0.4395], ["O", 0.5161, 0.6076, 0.1596], ["O", 0.9472, 0.5748, 0.6265], ["O", 0.6514, 0.4486, 0.8411], ["O", 0.2176, 0.859, 0.1948], ["Ti", 0.8739, 0.866, 0.7647], ["Sr", 0.8037, 0.4477, 0.4727], ["O", 0.296, 0.5939, 0.0911], ["Ti", 0.1481, 0.2192, 0.0341], ["Ti", 0.7998, 0.6886, 0.9565], ["Sr", 0.6317, 0.2083, 0.9224], ["O", 0.6563, 0.6674, 0.9629], ["O", 0.2202, 0.5425, 0.535], ["Ti", 0.9833, 0.2297, 0.4808], ["Ti", 0.8717, 0.3093, 0.0279], ["O", 0.9766, 0.6657, 0.9424], ["Sr", 0.095, 0.3725, 0.2743], ["O", 0.2935, 0.1742, 0.994], ["O", 0.0154, 0.9385, 0.0234], ["Ti", 0.8647, 0.5483, 0.1658], ["Ti", 0.9692, 0.0455, 0.9349], ["O", 0.4576, 0.4713, 0.4914], ["O", 0.0661, 0.1755, 0.3691], ["O", 0.38, 0.6567, 0.3296], ["Ti", 0.6613, 0.9388, 0.8986], ["Sr", 0.1713, 0.0058, 0.3382], ["O", 0.8368, 0.1726, 0.4816], ["O", 0.4015, 0.919, 0.3665], ["Sr", 0.4511, 0.7244, 0.9883], ["O", 0.1301, 0.1273, 0.1452], ["O", 0.6255, 0.2269, 0.5773], ["Sr", 0.5435, 0.0177, 0.1974], ["Sr", 0.0256, 0.7827, 0.1615], ["Ti", 0.7417, 0.2613, 0.2381], ["Sr", 0.8286, 0.915, 0.4239], ["Sr", 0.6185, 0.6579, 0.3274], ["Sr", 0.5755, 0.7251, 0.6976], ["O", 0.9941, 0.378, 0.4587], ["O", 0.9735, 0.4638, 0.8219], ["O", 0.0269, 0.2124, 0.625], ["Ti", 0.3596, 0.2177, 0.843], ["Sr", 0.1094, 0.4117, 0.6625], ["O", 0.8268, 0.4694, 0.0344], ["O", 0.8134, 0.619, 0.8043], ["Ti", 0.2716, 0.7098, 0.7789], ["O", 0.8963, 0.7366, 0.478], ["O", 0.6655, 0.3071, 0.3655], ["O", 0.2257, 0.345, 0.1021], ["O", 0.4072, 0.6456, 0.7839], ["Sr", 0.6032, 0.4679, 0.0386], ["O", 0.0971, 0.1211, 0.9086], ["O", 0.8874, 0.2996, 0.207], ["O", 0.7707, 0.8286, 0.6619], ["O", 0.4792, 0.8736, 0.5667], ["Ti", 0.3832, 0.5442, 0.1983], ["O", 0.82, 0.2998, 0.8799], ["O", 0.7705, 0.525, 0.2809], ["Ti", 0.3756, 0.2829, 0.0953], ["Ti", 0.3414, 0.8107, 0.2665], ["O", 0.1477, 0.6073, 0.7792], ["O", 0.672, 0.0098, 0.5249], ["O", 0.7053, 0.618, 0.557], ["O", 0.6972, 0.2888, 0.0962], ["O", 0.6337, 0.8626, 0.352]]}, "structure_after_r2scan": {"lattice_angstrom": [[11.67, 0.092, 0.043], [0.092, 12.049, 0.034], [0.043, 0.034, 12.084]], "sites_fractional": [["O", 0.8746, 0.1485, 0.9975], ["Sr", 0.1795, 0.1103, 0.6973], ["Sr", 0.2396, 0.9757, 0.9891], ["Ti", 0.3156, 0.8795, 0.524], ["Sr", 0.9413, 0.0783, 0.1824], ["O", 0.9487, 0.784, 0.7351], ["O", 0.3135, 0.2746, 0.7482], ["Sr", 0.8135, 0.1922, 0.6955], ["O", 0.7141, 0.9924, 0.8315], ["O", 0.019, 0.3296, 0.0057], ["Sr", 0.1207, 0.5137, 0.9973], ["O", 0.8213, 0.3926, 0.6687], ["O", 0.8236, 0.8392, 0.9215], ["Sr", 0.4986, 0.3709, 0.6844], ["O", 0.4779, 0.2826, 0.9658], ["O", 0.4686, 0.8165, 0.1861], ["O", 0.24, 0.0065, 0.5341], ["O", 0.8428, 0.6925, 0.132], ["O", 0.2905, 0.4413, 0.3167], ["Sr", 0.0954, 0.7176, 0.5413], ["O", 0.9929, 0.9226, 0.2855], ["O", 0.7442, 0.1101, 0.2602], ["Sr", 0.4505, 0.2999, 0.3489], ["O", 0.0227, 0.5383, 0.1875], ["O", 0.237, 0.8031, 0.4177], ["O", 0.2632, 0.7947, 0.6469], ["O", 0.6094, 0.9825, 0.0354], ["Ti", 0.6688, 0.1707, 0.4658], ["O", 0.259, 0.7977, 0.9025], ["O", 0.4448, 0.3926, 0.1632], ["O", 0.5377, 0.8418, 0.8554], ["Ti", 0.7951, 0.4526, 0.7989], ["Ti", 0.8323, 0.7101, 0.6086], ["Ti", 0.551, 0.9571, 0.4521], ["O", 0.5372, 0.1847, 0.7811], ["O", 0.9336, 0.0204, 0.7707], ["O", 0.3479, 0.0504, 0.8111], ["O", 0.5318, 0.1107, 0.4026], ["Ti", 0.9835, 0.6305, 0.7977], ["O", 0.4074, 0.173, 0.1907], ["Sr", 0.536, 0.9914, 0.7203], ["Ti", 0.3215, 0.5313, 0.4328], ["O", 0.5139, 0.5901, 0.1369], ["O", 0.9488, 0.6014, 0.6379], ["O", 0.6366, 0.4756, 0.8061], ["O", 0.2405, 0.8607, 0.1869], ["Ti", 0.8412, 0.892, 0.7741], ["Sr", 0.7659, 0.4555, 0.4764], ["O", 0.2862, 0.5928, 0.0935], ["Ti", 0.1486, 0.2262, 0.0232], ["Ti", 0.8178, 0.6924, 0.9707], ["Sr", 0.6565, 0.1587, 0.9466], ["O", 0.6617, 0.7289, 0.0039], ["O", 0.195, 0.5422, 0.515], ["Ti", 0.9765, 0.2295, 0.475], ["Ti", 0.8667, 0.3196, 0.0269], ["O", 0.981, 0.6726, 0.9525], ["Sr", 0.0956, 0.3639, 0.2701], ["O", 0.2968, 0.1744, 0.9835], ["O", 0.0214, 0.9535, 0.0145], ["Ti", 0.8699, 0.5465, 0.1742], ["Ti", 0.9714, 0.0553, 0.9196], ["O", 0.4327, 0.4517, 0.4992], ["O", 0.0689, 0.177, 0.3689], ["O", 0.3746, 0.6426, 0.3214], ["Ti", 0.6551, 0.8824, 0.9381], ["Sr", 0.1771, 0.008, 0.3304], ["O", 0.8347, 0.1585, 0.4816], ["O", 0.4008, 0.9269, 0.368], ["Sr", 0.4305, 0.7244, 0.0018], ["O", 0.1295, 0.1393, 0.1361], ["O", 0.6371, 0.2598, 0.5739], ["Sr", 0.5358, 0.0143, 0.2126], ["Sr", 0.0426, 0.7856, 0.1483], ["Ti", 0.7454, 0.2557, 0.2344], ["Sr", 0.8356, 0.9416, 0.4148], ["Sr", 0.6455, 0.7091, 0.2318], ["Sr", 0.5941, 0.673, 0.74], ["O", 0.967, 0.3753, 0.4477], ["O", 0.9678, 0.4807, 0.8231], ["O", 0.0254, 0.2234, 0.6173], ["Ti", 0.3921, 0.1908, 0.8439], ["Sr", 0.058, 0.4285, 0.6371], ["O", 0.8205, 0.476, 0.0433], ["O", 0.8013, 0.6231, 0.832], ["Ti", 0.27, 0.7152, 0.782], ["O", 0.8958, 0.7702, 0.4905], ["O", 0.6661, 0.3031, 0.3583], ["O", 0.2278, 0.346, 0.0866], ["O", 0.3975, 0.6363, 0.8042], ["Sr", 0.5962, 0.4469, 0.0156], ["O", 0.0998, 0.1329, 0.8947], ["O", 0.8929, 0.2947, 0.1931], ["O", 0.7407, 0.8299, 0.6784], ["O", 0.4747, 0.882, 0.5651], ["Ti", 0.3807, 0.5378, 0.1925], ["O", 0.795, 0.3191, 0.8843], ["O", 0.7731, 0.5351, 0.2869], ["Ti", 0.3794, 0.2746, 0.0867], ["Ti", 0.3486, 0.805, 0.2792], ["O", 0.1428, 0.6202, 0.7805], ["O", 0.665, 0.0247, 0.5391], ["O", 0.7132, 0.6243, 0.5769], ["O", 0.6958, 0.2856, 0.0964], ["O", 0.6415, 0.8841, 0.3567]]}, "run_times": ["r²SCAN and HSE06 on the channel's crystal in our DFT code (4 atoms): 11 s on 16 vCPUs (Intel Xeon).", "melt, quench and vibrations of the glass with PET-MAD, 6 runs (105 atoms): 3,037 to 3,179 s each on 4 vCPUs (AMD EPYC).", "r²SCAN relaxation of the glass in our DFT code, 6 runs (105 atoms): 158 to 1,038 s each on 16 vCPUs (AMD EPYC, Intel Xeon).", "levels of the glass in our DFT code, once with HSE06 and twice with dielectric-dependent PBE0, 6 runs (105 atoms): 430 to 1,844 s each on 16 vCPUs (AMD EPYC, Intel Xeon).", "melt and quench of the insulator on the channel with PET-MAD, 10 runs (287 atoms): 1,172 to 1,411 s each on 16 vCPUs (AMD EPYC).", "r²SCAN relaxation of the stack in our DFT code, 10 runs (377 atoms): 558 to 1,565 s each on 16 vCPUs (Intel Xeon)."]}